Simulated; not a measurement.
{"formula": "Co2SnP", "space_group": "Pmmn", "property": "electric field gradients and quadrupole couplings", "method": {"name": "r²SCAN", "program": "dft", "known_error": "In our tests on 74 crystals, 83 quadrupole couplings of various elements lay typically 10% from the measured ones, and within 25% four times in five, though small ones can be far off."}, "notes": ["The gradients are for atoms at rest. Vzz is the tensor's principal value of largest size. A coupling is the size of eQVzz/h, for the isotope's tabulated quadrupole moment Q (Stone, IAEA, INDC(NDS)-0833, 2021).", "Spin–orbit coupling is left out, which can move the gradients at and beside Sn. In our tests it moved some heavy elements' by next to nothing, and Bi's in Bi₂Se₃ by over half.", "The remaining notes are on the crystal's structure and ground state.", "r²SCAN puts the magnetic metals Cr, Fe and Co too low in energy beside many of their compounds, so one that has been made can seem unstable, most of all where that element is among its competing phases. r²SCAN puts grey tin, the reference for Sn, about 0.1 eV per atom too far below white tin, the metal (against the real difference in Mehl et al., arXiv:2010.07168). So a metal's formation energy can be about 0.1 eV too high for each Sn atom, as our fit to measured intermetallics also finds, with a wide scatter. That changes its energy above the hull only where elemental Sn is a competing phase."], "caution": "Some of these results are doubtful; see the notes after them.", "structure": {"origin_choice": 2, "cell": {"a": 3.513, "b": 5.218, "c": 6.012}, "sites": [["Co", "4e", 0.25, 0.008, 0.1803], ["Sn", "2a", 0.25, 0.25, 0.5773], ["P", "2b", 0.25, 0.75, 0.898]], "relaxed_in": "r²SCAN", "starting_structure": "a calculated one from the Alexandria database"}, "values": {"sites": {"Co": {"Vzz_1e21_V_per_m2": -2.03, "asymmetry": 0.36, "Vzz_axis": "at 86° to its shortest bond (to P)", "isotope": "59Co", "quadrupole_coupling_size_MHz": 20.6, "highest_NQR_line_MHz": 4.36}, "Sn": {"Vzz_1e21_V_per_m2": 7.43, "asymmetry": 0.45}, "P": {"Vzz_1e21_V_per_m2": 3.34, "asymmetry": 0.05}}}, "ground_state": {"method": "r²SCAN", "program": "dft", "energy_above_hull_meV_per_atom": 45, "magnetic_order": "none"}, "notes_on_the_results": {"notes": ["By Löwdin's projections, Co's d orbitals hold 8.05 electrons, and dxy + dx²−y² − (dxz + dyz)/2 − dz² is −0.04, with z along the axis of Vzz. These counts move charge from anions to cations, so they compare only between sites with like neighbours, and to about 0.03 electron. A positive imbalance makes Vzz more positive, but uneven p orbitals, which aren't counted, often outweigh it.", "At Sn and P, a coarser mesh of k-points may change the gradient by up to a quarter, or by 0.04 × 10²¹ V/m² where it is small."]}, "run_times": {"this_property": ["r²SCAN single point with electric field gradients, 2 runs (8 atoms): 9 s (1,638 k-points) and 23 s (3,520 k-points) on 16 vCPUs (AMD EPYC).", "r²SCAN single point (8 atoms, 784 k-points): 25 s on 4 vCPUs (AMD EPYC).", "Together these used 10 vCPU-minutes."]}}